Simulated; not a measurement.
{"series": "interstitial H beside site 125 in a stack of Si₀.₇₅Ge₀.₂₅ on Si(001), and in stacks of the same bonding, by the alloy's share of Ge", "what_changes": "the alloy's share of Ge", "about": "These values are gathered from the members' own records, and the series may have further members that aren't given here. A pair of members is compared in the methods that have both. The methods disagree on it if two put it in opposite orders, each by more than any stated margin, and it's otherwise too close to tell if one is within that margin. Signs are counted likewise. A percentage is null where the mean size is within the margin. Agreement between methods doesn't show that they're right.", "quantities": [{"quantity": "the formation energy of charge +1, in eV, with atoms exchanged with their elements and the Fermi level at the valence edge that each member names", "methods_and_checks": ["Plane-wave PAW DFT, with waves that fade out about a cutoff of 510 eV and end at 561, the one k-point (¼, ¼, ¼) and 0.01 eV of Gaussian smearing. The meta-GGA r²SCAN and the screened hybrid HSE06 each relaxed all the atoms, at a fixed lattice. Each cell is a periodic stack of 200 to 350 atoms or so, and a charge's images are corrected for in a model of layered dielectrics. Each charge has the lowest form that a search found near that site with the charge kept at the defect. Where a level lies outside the stack's gap, one of its charges is only metastable, and may lie several eV over a form that gives its carrier to the bands. A layer's band edges are calculated apart, in the same functional on a k-mesh, and lined up by the potential at its inner atoms. They are the bulk material's, and lack a thin layer's confinement, though a monolayer's are those of the lone sheet. A crystal's have r²SCAN's shift from spin–orbit coupling, which nothing else has, and a glass's lie in the tails of its bands. Against 10 measured levels of dangling bonds at Si and SiC under SiO₂, HSE06 was 0.58 eV off on average (28% of the gap). That failed our check, as it did no better between like cases than predicting no change. On Si its +1/0 levels were on average 0.31 eV too low (28%), and its 0/−1 levels 0.13 eV too high (12%). On SiC those of a C adatom over a second-layer C, which may not be the measured centre, were 2.01 eV too high (62%). Against 46 measured levels of main-group defects in bulk crystals, placed in the middle of such stacks' channels, HSE06 gave a value for 43, and was 0.13 eV off on average (7% of the gap). That missed our marks, but beat predicting no change between like cases. Against 24 measured levels of transition metals placed likewise, HSE06 was 0.18 eV off on average (13% of the gap). That passed our check. Against 7 measured valence offsets of heterojunctions, HSE06 was 0.12 eV off on average (23% of their size). That missed our marks, but beat predicting no change between like cases. HSE06's isotropic hyperfine couplings were a median of 22% from 9 measured ones. That missed our marks, but beat predicting no change between like cases."], "members": [{"member": "25%: interstitial H, 1.3 Å into the Si from interface 1, the (001) interface of Si₀.₇₅Ge₀.₂₅ under Si (started beside Si125), from the valence edge of Si₀.₇₅Ge₀.₂₅", "HSE06": 1.11, "HISS": 0.95, "r²SCAN": 1.3}, {"member": "50%: interstitial H, 0.0 Å into the Si₀.₅Ge₀.₅ from interface 1, the (001) interface of Si₀.₅Ge₀.₅ under Si (started beside Si125), from the valence edge of Si₀.₅Ge₀.₅", "note": "In charge 0 the atoms ended in different forms in HSE06 and r²SCAN, so part of their difference is one of structure.", "HSE06": 1.36, "HISS": 1.22, "r²SCAN": 1.53}, {"member": "100%: interstitial H, 0.1 Å into the Ge from interface 1, the (001) interface of Ge under Si (started beside Si125), from the valence edge of Ge", "HSE06": 1.79, "HISS": 1.67, "r²SCAN": 1.93}], "agreement": {"margin": 0.05, "all methods": {"on_each_member's_sign": {"agree": 3, "disagree": 0}, "on_each_pair's_order": {"agree": 3, "disagree": 0}}, "HISS against HSE06": {"on_each_member's_sign": {"agree": 3, "disagree": 0}, "on_each_pair's_order": {"agree": 3, "disagree": 0}, "mean_difference": -0.14, "mean_absolute_difference_as_percent_of_the_mean_size": 9.9, "mean_absolute_difference_in_changes_between_members_as_percent_of_their_mean_size": 5.9}, "r²SCAN against HSE06": {"on_each_member's_sign": {"agree": 3, "disagree": 0}, "on_each_pair's_order": {"agree": 3, "disagree": 0}, "mean_difference": 0.167, "mean_absolute_difference_as_percent_of_the_mean_size": 11.7, "mean_absolute_difference_in_changes_between_members_as_percent_of_their_mean_size": 7.4}}}, {"quantity": "the formation energy of charge 0, in eV, with atoms exchanged with their elements", "methods_and_checks": ["Plane-wave PAW DFT, with waves that fade out about a cutoff of 510 eV and end at 561, the one k-point (¼, ¼, ¼) and 0.01 eV of Gaussian smearing. The meta-GGA r²SCAN and the screened hybrid HSE06 each relaxed all the atoms, at a fixed lattice. Each cell is a periodic stack of 200 to 350 atoms or so, and a charge's images are corrected for in a model of layered dielectrics. Each charge has the lowest form that a search found near that site with the charge kept at the defect. Where a level lies outside the stack's gap, one of its charges is only metastable, and may lie several eV over a form that gives its carrier to the bands. A layer's band edges are calculated apart, in the same functional on a k-mesh, and lined up by the potential at its inner atoms. They are the bulk material's, and lack a thin layer's confinement, though a monolayer's are those of the lone sheet. A crystal's have r²SCAN's shift from spin–orbit coupling, which nothing else has, and a glass's lie in the tails of its bands. Against 10 measured levels of dangling bonds at Si and SiC under SiO₂, HSE06 was 0.58 eV off on average (28% of the gap). That failed our check, as it did no better between like cases than predicting no change. On Si its +1/0 levels were on average 0.31 eV too low (28%), and its 0/−1 levels 0.13 eV too high (12%). On SiC those of a C adatom over a second-layer C, which may not be the measured centre, were 2.01 eV too high (62%). Against 46 measured levels of main-group defects in bulk crystals, placed in the middle of such stacks' channels, HSE06 gave a value for 43, and was 0.13 eV off on average (7% of the gap). That missed our marks, but beat predicting no change between like cases. Against 24 measured levels of transition metals placed likewise, HSE06 was 0.18 eV off on average (13% of the gap). That passed our check. Against 7 measured valence offsets of heterojunctions, HSE06 was 0.12 eV off on average (23% of their size). That missed our marks, but beat predicting no change between like cases. HSE06's isotropic hyperfine couplings were a median of 22% from 9 measured ones. That missed our marks, but beat predicting no change between like cases."], "members": [{"member": "25%: interstitial H, 1.3 Å into the Si from interface 1, the (001) interface of Si₀.₇₅Ge₀.₂₅ under Si (started beside Si125), from the valence edge of Si₀.₇₅Ge₀.₂₅", "HSE06": 1.78, "HISS": 1.85, "r²SCAN": 1.67}, {"member": "50%: interstitial H, 0.0 Å into the Si from interface 1, the (001) interface of Si₀.₅Ge₀.₅ under Si (started beside Si125), from the valence edge of Si₀.₅Ge₀.₅", "note": "In charge 0 the atoms ended in different forms in HSE06 and r²SCAN, so part of their difference is one of structure.", "HSE06": 1.82, "HISS": 1.9, "r²SCAN": 1.72}, {"member": "100%: interstitial H, 2.7 Å into the Si from interface 1, the (001) interface of Ge under Si (started beside Si125), from the valence edge of Ge", "HSE06": 1.83, "HISS": 1.9, "r²SCAN": 1.72}], "agreement": {"margin": 0.05, "all methods": {"on_each_member's_sign": {"agree": 3, "disagree": 0}, "on_each_pair's_order": {"agree": 0, "disagree": 0, "too_close_to_tell": 3}}, "HISS against HSE06": {"on_each_member's_sign": {"agree": 3, "disagree": 0}, "on_each_pair's_order": {"agree": 0, "disagree": 0, "too_close_to_tell": 3}, "mean_difference": 0.0733, "mean_absolute_difference_as_percent_of_the_mean_size": 4.1, "mean_absolute_difference_in_changes_between_members_as_percent_of_their_mean_size": null}, "r²SCAN against HSE06": {"on_each_member's_sign": {"agree": 3, "disagree": 0}, "on_each_pair's_order": {"agree": 0, "disagree": 0, "too_close_to_tell": 3}, "mean_difference": -0.107, "mean_absolute_difference_as_percent_of_the_mean_size": 5.9, "mean_absolute_difference_in_changes_between_members_as_percent_of_their_mean_size": null}}}, {"quantity": "the formation energy of charge −1, in eV, with atoms exchanged with their elements and the Fermi level at the valence edge that each member names", "methods_and_checks": ["Plane-wave PAW DFT, with waves that fade out about a cutoff of 510 eV and end at 561, the one k-point (¼, ¼, ¼) and 0.01 eV of Gaussian smearing. The meta-GGA r²SCAN and the screened hybrid HSE06 each relaxed all the atoms, at a fixed lattice. Each cell is a periodic stack of 200 to 350 atoms or so, and a charge's images are corrected for in a model of layered dielectrics. Each charge has the lowest form that a search found near that site with the charge kept at the defect. Where a level lies outside the stack's gap, one of its charges is only metastable, and may lie several eV over a form that gives its carrier to the bands. A layer's band edges are calculated apart, in the same functional on a k-mesh, and lined up by the potential at its inner atoms. They are the bulk material's, and lack a thin layer's confinement, though a monolayer's are those of the lone sheet. A crystal's have r²SCAN's shift from spin–orbit coupling, which nothing else has, and a glass's lie in the tails of its bands. Against 10 measured levels of dangling bonds at Si and SiC under SiO₂, HSE06 was 0.58 eV off on average (28% of the gap). That failed our check, as it did no better between like cases than predicting no change. On Si its +1/0 levels were on average 0.31 eV too low (28%), and its 0/−1 levels 0.13 eV too high (12%). On SiC those of a C adatom over a second-layer C, which may not be the measured centre, were 2.01 eV too high (62%). Against 46 measured levels of main-group defects in bulk crystals, placed in the middle of such stacks' channels, HSE06 gave a value for 43, and was 0.13 eV off on average (7% of the gap). That missed our marks, but beat predicting no change between like cases. Against 24 measured levels of transition metals placed likewise, HSE06 was 0.18 eV off on average (13% of the gap). That passed our check. Against 7 measured valence offsets of heterojunctions, HSE06 was 0.12 eV off on average (23% of their size). That missed our marks, but beat predicting no change between like cases. HSE06's isotropic hyperfine couplings were a median of 22% from 9 measured ones. That missed our marks, but beat predicting no change between like cases."], "members": [{"member": "25%: interstitial H, 1.9 Å into the Si from interface 1, the (001) interface of Si₀.₇₅Ge₀.₂₅ under Si (started beside Si125), from the valence edge of Si₀.₇₅Ge₀.₂₅", "HSE06": 2.15, "HISS": 2.5, "r²SCAN": 1.91}, {"member": "50%: interstitial H, 0.5 Å into the Si from interface 1, the (001) interface of Si₀.₅Ge₀.₅ under Si (started beside Si125), from the valence edge of Si₀.₅Ge₀.₅", "note": "In charge 0 the atoms ended in different forms in HSE06 and r²SCAN, so part of their difference is one of structure.", "HSE06": 1.8, "HISS": 2.12, "r²SCAN": 1.58}, {"member": "100%: interstitial H, 1.9 Å into the Si from interface 1, the (001) interface of Ge under Si (started beside Si125), from the valence edge of Ge", "HSE06": 1.31, "HISS": 1.6, "r²SCAN": 1.11}], "agreement": {"margin": 0.05, "all methods": {"on_each_member's_sign": {"agree": 3, "disagree": 0}, "on_each_pair's_order": {"agree": 3, "disagree": 0}}, "HISS against HSE06": {"on_each_member's_sign": {"agree": 3, "disagree": 0}, "on_each_pair's_order": {"agree": 3, "disagree": 0}, "mean_difference": 0.32, "mean_absolute_difference_as_percent_of_the_mean_size": 18.3, "mean_absolute_difference_in_changes_between_members_as_percent_of_their_mean_size": 7.1}, "r²SCAN against HSE06": {"on_each_member's_sign": {"agree": 3, "disagree": 0}, "on_each_pair's_order": {"agree": 3, "disagree": 0}, "mean_difference": -0.22, "mean_absolute_difference_as_percent_of_the_mean_size": 12.5, "mean_absolute_difference_in_changes_between_members_as_percent_of_their_mean_size": 4.8}}}, {"quantity": "the level +1/0, in eV over the valence edge that each member names", "methods_and_checks": ["Plane-wave PAW DFT, with waves that fade out about a cutoff of 510 eV and end at 561, the one k-point (¼, ¼, ¼) and 0.01 eV of Gaussian smearing. The meta-GGA r²SCAN and the screened hybrid HSE06 each relaxed all the atoms, at a fixed lattice. Each cell is a periodic stack of 200 to 350 atoms or so, and a charge's images are corrected for in a model of layered dielectrics. Each charge has the lowest form that a search found near that site with the charge kept at the defect. Where a level lies outside the stack's gap, one of its charges is only metastable, and may lie several eV over a form that gives its carrier to the bands. A layer's band edges are calculated apart, in the same functional on a k-mesh, and lined up by the potential at its inner atoms. They are the bulk material's, and lack a thin layer's confinement, though a monolayer's are those of the lone sheet. A crystal's have r²SCAN's shift from spin–orbit coupling, which nothing else has, and a glass's lie in the tails of its bands. Against 10 measured levels of dangling bonds at Si and SiC under SiO₂, HSE06 was 0.58 eV off on average (28% of the gap). That failed our check, as it did no better between like cases than predicting no change. On Si its +1/0 levels were on average 0.31 eV too low (28%), and its 0/−1 levels 0.13 eV too high (12%). On SiC those of a C adatom over a second-layer C, which may not be the measured centre, were 2.01 eV too high (62%). Against 46 measured levels of main-group defects in bulk crystals, placed in the middle of such stacks' channels, HSE06 gave a value for 43, and was 0.13 eV off on average (7% of the gap). That missed our marks, but beat predicting no change between like cases. Against 24 measured levels of transition metals placed likewise, HSE06 was 0.18 eV off on average (13% of the gap). That passed our check. Against 7 measured valence offsets of heterojunctions, HSE06 was 0.12 eV off on average (23% of their size). That missed our marks, but beat predicting no change between like cases. HSE06's isotropic hyperfine couplings were a median of 22% from 9 measured ones. That missed our marks, but beat predicting no change between like cases."], "members": [{"member": "25%: interstitial H, in charge +1, 1.3 Å into the Si from interface 1, the (001) interface of Si₀.₇₅Ge₀.₂₅ under Si; in charge 0, 1.3 Å into the Si from interface 1, the (001) interface of Si₀.₇₅Ge₀.₂₅ under Si (started beside Si125), from the valence edge of Si₀.₇₅Ge₀.₂₅", "note": "In HSE06 these two charges are never the lowest together.", "HSE06": 0.67, "HISS": 0.9, "TASK": 0.48, "r²SCAN": 0.37}, {"member": "50%: interstitial H, in charge +1, 0.0 Å into the Si₀.₅Ge₀.₅ from interface 1, the (001) interface of Si₀.₅Ge₀.₅ under Si; in charge 0, 0.0 Å into the Si from interface 1, the (001) interface of Si₀.₅Ge₀.₅ under Si (started beside Si125), from the valence edge of Si₀.₅Ge₀.₅", "note": "In HSE06 these two charges are never the lowest together. In charge 0 the atoms ended in different forms in HSE06 and r²SCAN, so part of their difference is one of structure.", "HSE06": 0.46, "HISS": 0.67, "TASK": 0.31, "r²SCAN": 0.19}, {"member": "100%: interstitial H, in charge +1, 0.1 Å into the Ge from interface 1, the (001) interface of Ge under Si; in charge 0, 2.7 Å into the Si from interface 1, the (001) interface of Ge under Si (started beside Si125), from the valence edge of Ge", "note": "In HSE06 these two charges are never the lowest together.", "HSE06": 0.04, "HISS": 0.23, "TASK": -0.1, "r²SCAN": -0.21}], "agreement": {"margin": 0.05, "HISS against HSE06": {"on_each_member's_sign": {"agree": 2, "disagree": 0, "too_close_to_tell": 1}, "on_each_pair's_order": {"agree": 3, "disagree": 0}, "mean_difference": 0.21, "mean_absolute_difference_as_percent_of_the_mean_size": 53.8, "mean_absolute_difference_in_changes_between_members_as_percent_of_their_mean_size": 6.3}, "TASK against HSE06": {"on_each_member's_sign": {"agree": 2, "disagree": 0, "too_close_to_tell": 1}, "on_each_pair's_order": {"agree": 3, "disagree": 0}, "mean_difference": -0.16, "mean_absolute_difference_as_percent_of_the_mean_size": 41.0, "mean_absolute_difference_in_changes_between_members_as_percent_of_their_mean_size": 7.9}, "r²SCAN against HSE06": {"on_each_member's_sign": {"agree": 2, "disagree": 0, "too_close_to_tell": 1}, "on_each_pair's_order": {"agree": 3, "disagree": 0}, "mean_difference": -0.273, "mean_absolute_difference_as_percent_of_the_mean_size": 70.1, "mean_absolute_difference_in_changes_between_members_as_percent_of_their_mean_size": 7.9}}}, {"quantity": "the level +1/−1, in eV over the valence edge that each member names", "methods_and_checks": ["Plane-wave PAW DFT, with waves that fade out about a cutoff of 510 eV and end at 561, the one k-point (¼, ¼, ¼) and 0.01 eV of Gaussian smearing. The meta-GGA r²SCAN and the screened hybrid HSE06 each relaxed all the atoms, at a fixed lattice. Each cell is a periodic stack of 200 to 350 atoms or so, and a charge's images are corrected for in a model of layered dielectrics. Each charge has the lowest form that a search found near that site with the charge kept at the defect. Where a level lies outside the stack's gap, one of its charges is only metastable, and may lie several eV over a form that gives its carrier to the bands. A layer's band edges are calculated apart, in the same functional on a k-mesh, and lined up by the potential at its inner atoms. They are the bulk material's, and lack a thin layer's confinement, though a monolayer's are those of the lone sheet. A crystal's have r²SCAN's shift from spin–orbit coupling, which nothing else has, and a glass's lie in the tails of its bands. Against 10 measured levels of dangling bonds at Si and SiC under SiO₂, HSE06 was 0.58 eV off on average (28% of the gap). That failed our check, as it did no better between like cases than predicting no change. On Si its +1/0 levels were on average 0.31 eV too low (28%), and its 0/−1 levels 0.13 eV too high (12%). On SiC those of a C adatom over a second-layer C, which may not be the measured centre, were 2.01 eV too high (62%). Against 46 measured levels of main-group defects in bulk crystals, placed in the middle of such stacks' channels, HSE06 gave a value for 43, and was 0.13 eV off on average (7% of the gap). That missed our marks, but beat predicting no change between like cases. Against 24 measured levels of transition metals placed likewise, HSE06 was 0.18 eV off on average (13% of the gap). That passed our check. Against 7 measured valence offsets of heterojunctions, HSE06 was 0.12 eV off on average (23% of their size). That missed our marks, but beat predicting no change between like cases. HSE06's isotropic hyperfine couplings were a median of 22% from 9 measured ones. That missed our marks, but beat predicting no change between like cases."], "members": [{"member": "25%: interstitial H, in charge +1, 1.3 Å into the Si from interface 1, the (001) interface of Si₀.₇₅Ge₀.₂₅ under Si; in charge −1, 1.9 Å into the Si from interface 1, the (001) interface of Si₀.₇₅Ge₀.₂₅ under Si (started beside Si125), from the valence edge of Si₀.₇₅Ge₀.₂₅", "HSE06": 0.52, "HISS": 0.77, "TASK": 0.4, "r²SCAN": 0.31}, {"member": "50%: interstitial H, in charge +1, 0.0 Å into the Si₀.₅Ge₀.₅ from interface 1, the (001) interface of Si₀.₅Ge₀.₅ under Si; in charge −1, 0.5 Å into the Si from interface 1, the (001) interface of Si₀.₅Ge₀.₅ under Si (started beside Si125), from the valence edge of Si₀.₅Ge₀.₅", "note": "In charge 0 the atoms ended in different forms in HSE06 and r²SCAN, so part of their difference is one of structure.", "HSE06": 0.22, "HISS": 0.45, "TASK": 0.13, "r²SCAN": 0.02}, {"member": "100%: interstitial H, in charge +1, 0.1 Å into the Ge from interface 1, the (001) interface of Ge under Si; in charge −1, 1.9 Å into the Si from interface 1, the (001) interface of Ge under Si (started beside Si125), from the valence edge of Ge", "HSE06": -0.24, "HISS": -0.04, "TASK": -0.32, "r²SCAN": -0.41}], "agreement": {"margin": 0.05, "HISS against HSE06": {"on_each_member's_sign": {"agree": 2, "disagree": 0, "too_close_to_tell": 1}, "on_each_pair's_order": {"agree": 3, "disagree": 0}, "mean_difference": 0.227, "mean_absolute_difference_as_percent_of_the_mean_size": 69.4, "mean_absolute_difference_in_changes_between_members_as_percent_of_their_mean_size": 6.6}, "TASK against HSE06": {"on_each_member's_sign": {"agree": 3, "disagree": 0}, "on_each_pair's_order": {"agree": 3, "disagree": 0}, "mean_difference": -0.0967, "mean_absolute_difference_as_percent_of_the_mean_size": 29.6, "mean_absolute_difference_in_changes_between_members_as_percent_of_their_mean_size": 5.3}, "r²SCAN against HSE06": {"on_each_member's_sign": {"agree": 2, "disagree": 0, "too_close_to_tell": 1}, "on_each_pair's_order": {"agree": 3, "disagree": 0}, "mean_difference": -0.193, "mean_absolute_difference_as_percent_of_the_mean_size": 59.2, "mean_absolute_difference_in_changes_between_members_as_percent_of_their_mean_size": 5.3}}}, {"quantity": "the level 0/−1, in eV over the valence edge that each member names", "methods_and_checks": ["Plane-wave PAW DFT, with waves that fade out about a cutoff of 510 eV and end at 561, the one k-point (¼, ¼, ¼) and 0.01 eV of Gaussian smearing. The meta-GGA r²SCAN and the screened hybrid HSE06 each relaxed all the atoms, at a fixed lattice. Each cell is a periodic stack of 200 to 350 atoms or so, and a charge's images are corrected for in a model of layered dielectrics. Each charge has the lowest form that a search found near that site with the charge kept at the defect. Where a level lies outside the stack's gap, one of its charges is only metastable, and may lie several eV over a form that gives its carrier to the bands. A layer's band edges are calculated apart, in the same functional on a k-mesh, and lined up by the potential at its inner atoms. They are the bulk material's, and lack a thin layer's confinement, though a monolayer's are those of the lone sheet. A crystal's have r²SCAN's shift from spin–orbit coupling, which nothing else has, and a glass's lie in the tails of its bands. Against 10 measured levels of dangling bonds at Si and SiC under SiO₂, HSE06 was 0.58 eV off on average (28% of the gap). That failed our check, as it did no better between like cases than predicting no change. On Si its +1/0 levels were on average 0.31 eV too low (28%), and its 0/−1 levels 0.13 eV too high (12%). On SiC those of a C adatom over a second-layer C, which may not be the measured centre, were 2.01 eV too high (62%). Against 46 measured levels of main-group defects in bulk crystals, placed in the middle of such stacks' channels, HSE06 gave a value for 43, and was 0.13 eV off on average (7% of the gap). That missed our marks, but beat predicting no change between like cases. Against 24 measured levels of transition metals placed likewise, HSE06 was 0.18 eV off on average (13% of the gap). That passed our check. Against 7 measured valence offsets of heterojunctions, HSE06 was 0.12 eV off on average (23% of their size). That missed our marks, but beat predicting no change between like cases. HSE06's isotropic hyperfine couplings were a median of 22% from 9 measured ones. That missed our marks, but beat predicting no change between like cases."], "members": [{"member": "25%: interstitial H, in charge 0, 1.3 Å into the Si from interface 1, the (001) interface of Si₀.₇₅Ge₀.₂₅ under Si; in charge −1, 1.9 Å into the Si from interface 1, the (001) interface of Si₀.₇₅Ge₀.₂₅ under Si (started beside Si125), from the valence edge of Si₀.₇₅Ge₀.₂₅", "note": "In HSE06 these two charges are never the lowest together.", "HSE06": 0.37, "HISS": 0.64, "TASK": 0.33, "r²SCAN": 0.24}, {"member": "50%: interstitial H, in charge 0, 0.0 Å into the Si from interface 1, the (001) interface of Si₀.₅Ge₀.₅ under Si; in charge −1, 0.5 Å into the Si from interface 1, the (001) interface of Si₀.₅Ge₀.₅ under Si (started beside Si125), from the valence edge of Si₀.₅Ge₀.₅", "note": "In HSE06 these two charges are never the lowest together. In charge 0 the atoms ended in different forms in HSE06 and r²SCAN, so part of their difference is one of structure.", "HSE06": -0.02, "HISS": 0.22, "TASK": -0.05, "r²SCAN": -0.14}, {"member": "100%: interstitial H, in charge 0, 2.7 Å into the Si from interface 1, the (001) interface of Ge under Si; in charge −1, 1.9 Å into the Si from interface 1, the (001) interface of Ge under Si (started beside Si125), from the valence edge of Ge", "note": "In HSE06 these two charges are never the lowest together.", "HSE06": -0.53, "HISS": -0.3, "TASK": -0.54, "r²SCAN": -0.6}], "agreement": {"margin": 0.05, "HISS against HSE06": {"on_each_member's_sign": {"agree": 2, "disagree": 0, "too_close_to_tell": 1}, "on_each_pair's_order": {"agree": 3, "disagree": 0}, "mean_difference": 0.247, "mean_absolute_difference_as_percent_of_the_mean_size": 80.4, "mean_absolute_difference_in_changes_between_members_as_percent_of_their_mean_size": 4.4}, "TASK against HSE06": {"on_each_member's_sign": {"agree": 2, "disagree": 0, "too_close_to_tell": 1}, "on_each_pair's_order": {"agree": 3, "disagree": 0}, "mean_difference": -0.0267, "mean_absolute_difference_as_percent_of_the_mean_size": 8.7, "mean_absolute_difference_in_changes_between_members_as_percent_of_their_mean_size": 3.3}, "r²SCAN against HSE06": {"on_each_member's_sign": {"agree": 2, "disagree": 0, "too_close_to_tell": 1}, "on_each_pair's_order": {"agree": 3, "disagree": 0}, "mean_difference": -0.107, "mean_absolute_difference_as_percent_of_the_mean_size": 34.8, "mean_absolute_difference_in_changes_between_members_as_percent_of_their_mean_size": 6.7}}}]}